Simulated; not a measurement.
{"formula": "KAlP2S6", "space_group": "Fdd2", "property": "spin–orbit splittings at the band edges", "method": {"name": "r²SCAN with spin–orbit coupling", "program": "dft", "known_error": "In our tests on 11 semiconductors with no atom heavier than tellurium, r²SCAN's split-off energies were typically 5% under the measured ones (in Carrier and Wei, arXiv:cond-mat/0403409), while its gaps are usually too narrow, and its spin splittings have had only one test against measurement (Sakano et al., arXiv:1205.3005)."}, "notes": ["The bands, and so the gap, were made self-consistent with spin–orbit coupling, with no atom moved.", "Coordinates of k are in the reciprocal axes of the conventional cell.", "The remaining notes are on the crystal's structure and ground state.", "The gap in r²SCAN+rVV10 is typically 20 to 30% too narrow, by our tests."], "structure": {"cell": {"a": 9.008, "b": 10.78, "c": 21.023}, "sites": [["K", "8a", 0, 0, 0], ["Al", "8a", 0, 0, 0.3513], ["P", "16b", 0.1032, 0.439, 0.6903], ["S", "16b", 0.0111, 0.2297, 0.3666], ["S", "16b", 0.0478, 0.2581, 0.6784], ["S", "16b", 0.0528, 0.2247, 0.5267]], "relaxed_in": "r²SCAN+rVV10", "starting_structure": "a guess, made by putting other elements into another crystal's structure, and relaxing or resizing it with learned potentials"}, "values": {"r²SCAN_gap_without_the_coupling_eV": 2.89, "r²SCAN_gap_with_the_coupling_eV": 2.89, "valence_top_at": "near k = (0.4, 0.39, 0.01)", "conduction_bottom_at": "Γ", "valence_spin_splitting_meV": 4, "conduction_spin_splitting_meV": 0, "conduction_spin_splitting_coefficient_α_eV_Å": "under 0.05"}, "ground_state": {"method": "r²SCAN+rVV10", "program": "dft", "energy_above_hull_meV_per_atom": 7, "magnetic_order": "none"}, "notes_on_the_results": {"notes": ["Without the coupling, neither edge is a threefold level that lies clear of the other bands, so no split-off energy is given.", "Spins at the valence edge: the band's two branches lie 3.8 meV apart. The edge lies 0.173 Å⁻¹ from the zone-boundary point k = (0.5, 0.5, 0.5), where time reversal makes them meet, and 25 meV higher than the band there. That is more than the splitting, so the edge has been moved by something else, and no linear coefficient describes it.", "Spins at the conduction edge: the band's two branches lie within 1 meV of each other. Near Γ they have no splitting that is linear in k, or one with a coefficient under 0.05 eV Å.", "The remaining notes are on the crystal's structure and ground state.", "Another structure of this formula, one from our own calculations in space group Fdd2 too but with its atoms arranged differently, lies 5 meV per atom below the crystal."]}, "run_times": {"this_property": ["r²SCAN single point (20 atoms, 32 k-points): 29 s on 4 vCPUs (Intel Xeon).", "r²SCAN single point (20 atoms, 96 k-points): 21 s on 16 vCPUs (Intel Xeon).", "r²SCAN single point with band energies, 3 runs (20 atoms, 32 k-points): from 11 s (bands at 28 k-points) to 19 s (bands at 15 k-points) on 16 vCPUs (Intel Xeon), summing to 45 s.", "r²SCAN+SOC single point with band energies (20 atoms, 32 k-points, with a search for the band edges over many further k-points): 3.5 min on 16 vCPUs (Intel Xeon).", "Together these used 76 vCPU-minutes."]}}